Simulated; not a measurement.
{"series": "Selective deposition: each precursor on Si₀.₅Ge₀.₅(100), with OH on each dimer's Si and H on its Ge, on alternate sides of the row", "what_changes": "the precursor", "about": "These values are gathered from the members' own records, and the series may have further members that aren't given here. A pair of members is compared in the methods that have both. The methods disagree on it if two put it in opposite orders, each by more than any stated margin, and it's otherwise too close to tell if one is within that margin. Signs are counted likewise. A percentage is null where the mean size is within the margin. Agreement between methods doesn't show that they're right.", "quantities": [{"quantity": "the whole molecule's adsorption energy, in eV", "methods_and_checks": ["Plane-wave PAW DFT on slabs in the DFT code. Learned potentials proposed the structures, r²SCAN+rVV10 converged them, and any other method is a single point on those. Energies have no zero-point terms. The fastest of the searched reactions is taken for each member, by transition-state theory at 250 °C and 10 Pa, so its sort can change along the series. No rate can exceed the gas's collisions with a site. A star marks what is bound to the surface, and an amorphous face is one small patch, whose sites may not be typical. A product can fall back until its by-product leaves, or until a further step uses it up, which is assumed to take a second. An H atom that splits off an arriving molecule on a metal is assumed not to return. This method's transition states missed our check against measurements: r²SCAN+rVV10 put 18 of 19, mostly of small molecules on silicon and metals, lower against the gas than experiments do, and was off by 0.38 eV on average (76% of their mean size, or 3.7 decades in a rate at 250 °C), and rev-vdW-DF2 by 0.30 eV (59%). A second check judged r²SCAN+rVV10's mean errors by pass marks that we fixed beforehand. Its measurements are mostly of small molecules, and its desorptions mostly of weakly bound ones, near 200 K. The 55 free-energy barriers to desorption from metals were 22% off, mostly too high, which passes, but is no better than guessing one value for all (rev-vdW-DF2 was 30% off, mostly too low, and misses). Without Au and Ag r²SCAN+rVV10's error is 32%, which would miss. The 31 on bare oxides and graphite were 18% off, which passes (rev-vdW-DF2 was 29% off, and misses). The 20 prefactors of desorption were 1.5 decades off, mostly too high, which only just passes, but is no better than guessing one value for all. The 16 free-energy barriers to a first reaction on metals were 26% off, mostly too low, which misses (rev-vdW-DF2 was 26% off, mostly too low, and misses). The 14 free-energy barriers to a layer's decomposition on metals were 51% off, mostly too high, which misses, and is no better than guessing one value for all (rev-vdW-DF2 was 50% off, and misses). The worst was four times too high, in a perfect layer that left its fragments no free site, and 3 more layers gave no value. The 10 chances that a precursor reacts at a collision were 4.2 decades off, too high in 8, which misses, and is no better than guessing one value for all (rev-vdW-DF2 was 4.0 decades off, too high in 8, and misses). About half of those references are our estimates from the dose that saturates a face, whereas the calculation is for its best site. The 12 chances that H₂ or CH₄ reacts at a collision with a metal were 1.6 decades off, too high in 12, which passes (rev-vdW-DF2 was 1.0 decades off, too high in 10, and passes). The 43 full layers' densities were 27% off, which misses. On metals the outcome was right for 42 of 43 molecules that react on heating, and 18 of 27 that leave whole, which misses. Another 5 of its slowest cases hadn't ended. No rate was checked for a precursor of Mo, Ru or Hf, on a native oxide, or for any precursor on a layer. These are calculated steps on ideal slabs, and no forecast of whether or where a film grows, even where the methods agree. A rule that we built on such steps called 22 of 50 published cases of selective deposition rightly (44%), where always saying “no selectivity” gets 25."], "members": [{"member": "Hf(NMe₂)₄ [tetrakis(dimethylamido)hafnium]", "r²SCAN+rVV10": -1.14, "rev-vdW-DF2": -0.9, "optB88-vdW": -1.18, "HSE06-D3(BJ)": -1.15, "ωB97M-V": -1.21}, {"member": "HfCl₄ [hafnium tetrachloride]", "r²SCAN+rVV10": -1.21, "rev-vdW-DF2": -1.05, "optB88-vdW": -1.22, "HSE06-D3(BJ)": -1.36, "ωB97M-V": -1.35}, {"member": "Mo(CO)₆ [hexacarbonylmolybdenum]", "r²SCAN+rVV10": -0.62, "rev-vdW-DF2": -0.49, "optB88-vdW": -0.7, "HSE06-D3(BJ)": -0.69, "ωB97M-V": -0.68}, {"member": "MoCl₅ [molybdenum pentachloride]", "r²SCAN+rVV10": -1.66, "rev-vdW-DF2": -1.45, "optB88-vdW": -1.69, "HSE06-D3(BJ)": -1.77}, {"member": "MoF₆ [molybdenum hexafluoride]", "note": "In r²SCAN+rVV10 the bound molecule closes the slab's gap, so part of an electron has probably moved between them, and the binding may depend more than usual on the cell and the functional.", "r²SCAN+rVV10": -1.02, "rev-vdW-DF2": -0.92, "optB88-vdW": -1.11, "HSE06-D3(BJ)": -1.07}, {"member": "MoOCl₄ [tetrachlorooxomolybdenum]", "note": "In r²SCAN+rVV10 the bound molecule closes the slab's gap, so part of an electron has probably moved between them, and the binding may depend more than usual on the cell and the functional.", "r²SCAN+rVV10": -1.79, "rev-vdW-DF2": -1.57, "optB88-vdW": -1.81, "HSE06-D3(BJ)": -1.96}, {"member": "MoO₂Cl₂ [dichlorodioxomolybdenum]", "note": "The search for poses also met a reacted state at about -1.8 eV in r²SCAN+rVV10, below the bound molecule and every product on the surface that is given. No path to it is given, so the molecule may be held more firmly than these values and rates suggest.", "r²SCAN+rVV10": -0.92, "rev-vdW-DF2": -0.77, "optB88-vdW": -0.92, "HSE06-D3(BJ)": -1.06}, {"member": "Ru(EtCp)₂ [bis(ethylcyclopentadienyl)ruthenium]", "r²SCAN+rVV10": -0.99, "rev-vdW-DF2": -0.9, "optB88-vdW": -1.15, "HSE06-D3(BJ)": -1.07, "ωB97M-V": -1.05}, {"member": "Ru(tmm)(CO)₃ [tricarbonyl(trimethylenemethane)ruthenium]", "r²SCAN+rVV10": -0.63, "rev-vdW-DF2": -0.56, "optB88-vdW": -0.73, "HSE06-D3(BJ)": -0.68, "ωB97M-V": -0.61}, {"member": "RuO₄ [ruthenium tetroxide]", "note": "In r²SCAN+rVV10 the bound molecule closes the slab's gap, so part of an electron has probably moved between them, and the binding may depend more than usual on the cell and the functional. The search for poses also met a reacted state at about -5.9 eV in r²SCAN+rVV10, below the bound molecule and every product on the surface that is given. No path to it is given, so the molecule may be held more firmly than these values and rates suggest. D3's coefficients for Ru switch near these structures, by a step of about 0.12 eV for each such atom, so HSE06-D3(BJ)'s values are less sure.", "r²SCAN+rVV10": -0.83, "rev-vdW-DF2": -0.75, "optB88-vdW": -0.91, "HSE06-D3(BJ)": -0.72}], "agreement": {"margin": 0.03, "all methods": {"on_each_member's_sign": {"agree": 10, "disagree": 0}, "on_each_pair's_order": {"agree": 37, "disagree": 1, "too_close_to_tell": 7}}, "rev-vdW-DF2 against r²SCAN+rVV10": {"on_each_member's_sign": {"agree": 10, "disagree": 0}, "on_each_pair's_order": {"agree": 40, "disagree": 0, "too_close_to_tell": 5}, "mean_difference": 0.145, "mean_absolute_difference_as_percent_of_the_mean_size": 13.4, "mean_absolute_difference_in_changes_between_members_as_percent_of_their_mean_size": 16.3}, "optB88-vdW against r²SCAN+rVV10": {"on_each_member's_sign": {"agree": 10, "disagree": 0}, "on_each_pair's_order": {"agree": 41, "disagree": 0, "too_close_to_tell": 4}, "mean_difference": -0.061, "mean_absolute_difference_as_percent_of_the_mean_size": 5.6, "mean_absolute_difference_in_changes_between_members_as_percent_of_their_mean_size": 12.8}, "HSE06-D3(BJ) against r²SCAN+rVV10": {"on_each_member's_sign": {"agree": 10, "disagree": 0}, "on_each_pair's_order": {"agree": 40, "disagree": 0, "too_close_to_tell": 5}, "mean_difference": -0.072, "mean_absolute_difference_as_percent_of_the_mean_size": 8.7, "mean_absolute_difference_in_changes_between_members_as_percent_of_their_mean_size": 20.4}, "ωB97M-V against r²SCAN+rVV10": {"on_each_member's_sign": {"agree": 5, "disagree": 0}, "on_each_pair's_order": {"agree": 9, "disagree": 0, "too_close_to_tell": 1}, "mean_difference": -0.062, "mean_absolute_difference_as_percent_of_the_mean_size": 7.6, "mean_absolute_difference_in_changes_between_members_as_percent_of_their_mean_size": 19.5}}}, {"quantity": "the energy of the fastest reaction's top, from the reactants, in eV", "methods_and_checks": ["Plane-wave PAW DFT on slabs in the DFT code. Learned potentials proposed the structures, r²SCAN+rVV10 converged them, and any other method is a single point on those. Energies have no zero-point terms. The fastest of the searched reactions is taken for each member, by transition-state theory at 250 °C and 10 Pa, so its sort can change along the series. No rate can exceed the gas's collisions with a site. A star marks what is bound to the surface, and an amorphous face is one small patch, whose sites may not be typical. A product can fall back until its by-product leaves, or until a further step uses it up, which is assumed to take a second. An H atom that splits off an arriving molecule on a metal is assumed not to return. This method's transition states missed our check against measurements: r²SCAN+rVV10 put 18 of 19, mostly of small molecules on silicon and metals, lower against the gas than experiments do, and was off by 0.38 eV on average (76% of their mean size, or 3.7 decades in a rate at 250 °C), and rev-vdW-DF2 by 0.30 eV (59%). A second check judged r²SCAN+rVV10's mean errors by pass marks that we fixed beforehand. Its measurements are mostly of small molecules, and its desorptions mostly of weakly bound ones, near 200 K. The 55 free-energy barriers to desorption from metals were 22% off, mostly too high, which passes, but is no better than guessing one value for all (rev-vdW-DF2 was 30% off, mostly too low, and misses). Without Au and Ag r²SCAN+rVV10's error is 32%, which would miss. The 31 on bare oxides and graphite were 18% off, which passes (rev-vdW-DF2 was 29% off, and misses). The 20 prefactors of desorption were 1.5 decades off, mostly too high, which only just passes, but is no better than guessing one value for all. The 16 free-energy barriers to a first reaction on metals were 26% off, mostly too low, which misses (rev-vdW-DF2 was 26% off, mostly too low, and misses). The 14 free-energy barriers to a layer's decomposition on metals were 51% off, mostly too high, which misses, and is no better than guessing one value for all (rev-vdW-DF2 was 50% off, and misses). The worst was four times too high, in a perfect layer that left its fragments no free site, and 3 more layers gave no value. The 10 chances that a precursor reacts at a collision were 4.2 decades off, too high in 8, which misses, and is no better than guessing one value for all (rev-vdW-DF2 was 4.0 decades off, too high in 8, and misses). About half of those references are our estimates from the dose that saturates a face, whereas the calculation is for its best site. The 12 chances that H₂ or CH₄ reacts at a collision with a metal were 1.6 decades off, too high in 12, which passes (rev-vdW-DF2 was 1.0 decades off, too high in 10, and passes). The 43 full layers' densities were 27% off, which misses. On metals the outcome was right for 42 of 43 molecules that react on heating, and 18 of 27 that leave whole, which misses. Another 5 of its slowest cases hadn't ended. No rate was checked for a precursor of Mo, Ru or Hf, on a native oxide, or for any precursor on a layer. These are calculated steps on ideal slabs, and no forecast of whether or where a film grows, even where the methods agree. A rule that we built on such steps called 22 of 50 published cases of selective deposition rightly (44%), where always saying “no selectivity” gets 25."], "members": [{"member": "Hf(NMe₂)₄ [tetrakis(dimethylamido)hafnium]", "note": "O–H* + Hf(NMe₂)₄ → O–Hf(NMe₂)₃* + HNMe₂. A path with no barrier was found."}, {"member": "HfCl₄ [hafnium tetrachloride]", "note": "O–H* + HfCl₄ → O–HfCl₃* + HCl.", "r²SCAN+rVV10": -0.47, "rev-vdW-DF2": -0.39, "optB88-vdW": -0.53, "HSE06-D3(BJ)": -0.59, "ωB97M-V": -0.44}, {"member": "Mo(CO)₆ [hexacarbonylmolybdenum]", "note": "Mo(CO)₆ → Mo(CO)₅* + CO.", "r²SCAN+rVV10": 0.67, "rev-vdW-DF2": 0.74, "optB88-vdW": 0.53, "HSE06-D3(BJ)": 0.62, "ωB97M-V": 0.66}, {"member": "MoCl₅ [molybdenum pentachloride]", "note": "O–H* + MoCl₅ → O–MoCl₄* + HCl.", "r²SCAN+rVV10": -0.99, "rev-vdW-DF2": -0.8, "optB88-vdW": -1.0, "HSE06-D3(BJ)": -1.12}, {"member": "MoF₆ [molybdenum hexafluoride]", "note": "O–H* + MoF₆ → O–MoF₅* + HF. In r²SCAN+rVV10 the bound molecule closes the slab's gap, so part of an electron has probably moved between them, and the binding may depend more than usual on the cell and the functional.", "r²SCAN+rVV10": -0.44, "rev-vdW-DF2": -0.29, "optB88-vdW": -0.48, "HSE06-D3(BJ)": -0.38}, {"member": "MoOCl₄ [tetrachlorooxomolybdenum]", "note": "O–H* + MoOCl₄ → O–MoOCl₃* + HCl. In r²SCAN+rVV10 the bound molecule closes the slab's gap, so part of an electron has probably moved between them, and the binding may depend more than usual on the cell and the functional.", "r²SCAN+rVV10": -1.03, "rev-vdW-DF2": -0.86, "optB88-vdW": -1.08, "HSE06-D3(BJ)": -1.17}, {"member": "MoO₂Cl₂ [dichlorodioxomolybdenum]", "note": "O–H* + MoO₂Cl₂ → O–MoO₂Cl* + HCl. The search for poses also met a reacted state at about -1.8 eV in r²SCAN+rVV10, below the bound molecule and every product on the surface that is given. No path to it is given, so the molecule may be held more firmly than these values and rates suggest.", "r²SCAN+rVV10": -0.25, "rev-vdW-DF2": -0.18, "optB88-vdW": -0.3, "HSE06-D3(BJ)": -0.34}, {"member": "Ru(EtCp)₂ [bis(ethylcyclopentadienyl)ruthenium]", "note": "O–H* + Ru(EtCp)₂ → O–Ru(EtCp)* + EtCpH. Its rate, and any one energy for its whole equation, let the by-product leave as the product takes its settled form, which has more bonds to the face. No barrier to that was searched for, so the rate is an upper limit. In r²SCAN+rVV10 its products lie 0.37 eV above that top, which can matter more to its rate.", "r²SCAN+rVV10": 1.05, "rev-vdW-DF2": 1.05, "optB88-vdW": 0.73, "HSE06-D3(BJ)": 1.19}, {"member": "Ru(tmm)(CO)₃ [tricarbonyl(trimethylenemethane)ruthenium]", "note": "O–H* + Ru(tmm)(CO)₃ → O–Ru(CO)₃(tmm·H)*. One of its bonds parts where no saddle was located, so its saddle is that of another stage. Its saddle is very loose, or another motion's.", "r²SCAN+rVV10": 0.38, "rev-vdW-DF2": 0.44, "optB88-vdW": 0.23, "HSE06-D3(BJ)": 0.43, "ωB97M-V": 0.6}, {"member": "RuO₄ [ruthenium tetroxide]", "note": "Ge–H* + RuO₄ → Ge–(RuO₄·H)*. In r²SCAN+rVV10 the bound molecule closes the slab's gap, so part of an electron has probably moved between them, and the binding may depend more than usual on the cell and the functional. The search for poses also met a reacted state at about -5.9 eV in r²SCAN+rVV10, below the bound molecule and every product on the surface that is given. No path to it is given, so the molecule may be held more firmly than these values and rates suggest. D3's coefficients for Ru switch near these structures, by a step of about 0.12 eV for each such atom, so HSE06-D3(BJ)'s values are less sure.", "r²SCAN+rVV10": -0.66, "rev-vdW-DF2": -0.69, "optB88-vdW": -0.8, "HSE06-D3(BJ)": -0.58}], "agreement": {"margin": 0.03, "all methods": {"on_each_member's_sign": {"agree": 9, "disagree": 0}, "on_each_pair's_order": {"agree": 34, "disagree": 0, "too_close_to_tell": 2}}, "rev-vdW-DF2 against r²SCAN+rVV10": {"on_each_member's_sign": {"agree": 9, "disagree": 0}, "on_each_pair's_order": {"agree": 35, "disagree": 0, "too_close_to_tell": 1}, "mean_difference": 0.0844, "mean_absolute_difference_as_percent_of_the_mean_size": 13.8, "mean_absolute_difference_in_changes_between_members_as_percent_of_their_mean_size": 10.1}, "optB88-vdW against r²SCAN+rVV10": {"on_each_member's_sign": {"agree": 9, "disagree": 0}, "on_each_pair's_order": {"agree": 35, "disagree": 0, "too_close_to_tell": 1}, "mean_difference": -0.107, "mean_absolute_difference_as_percent_of_the_mean_size": 16.2, "mean_absolute_difference_in_changes_between_members_as_percent_of_their_mean_size": 11.8}, "HSE06-D3(BJ) against r²SCAN+rVV10": {"on_each_member's_sign": {"agree": 9, "disagree": 0}, "on_each_pair's_order": {"agree": 34, "disagree": 0, "too_close_to_tell": 2}, "mean_difference": -0.0222, "mean_absolute_difference_as_percent_of_the_mean_size": 14.5, "mean_absolute_difference_in_changes_between_members_as_percent_of_their_mean_size": 14.4}, "ωB97M-V against r²SCAN+rVV10": {"on_each_member's_sign": {"agree": 3, "disagree": 0}, "on_each_pair's_order": {"agree": 3, "disagree": 0}, "mean_difference": 0.08, "mean_absolute_difference_as_percent_of_the_mean_size": 17.1, "mean_absolute_difference_in_changes_between_members_as_percent_of_their_mean_size": 20.2}}}, {"quantity": "the fastest reaction's effective free-energy barrier G at 250 °C and 10 Pa, in eV, such that its rate for a site is (kT/h) exp(−G/kT)", "methods_and_checks": ["Plane-wave PAW DFT on slabs in the DFT code. Learned potentials proposed the structures, r²SCAN+rVV10 converged them, and any other method is a single point on those. Energies have no zero-point terms. The fastest of the searched reactions is taken for each member, by transition-state theory at 250 °C and 10 Pa, so its sort can change along the series. No rate can exceed the gas's collisions with a site. A star marks what is bound to the surface, and an amorphous face is one small patch, whose sites may not be typical. A product can fall back until its by-product leaves, or until a further step uses it up, which is assumed to take a second. An H atom that splits off an arriving molecule on a metal is assumed not to return. This method's transition states missed our check against measurements: r²SCAN+rVV10 put 18 of 19, mostly of small molecules on silicon and metals, lower against the gas than experiments do, and was off by 0.38 eV on average (76% of their mean size, or 3.7 decades in a rate at 250 °C), and rev-vdW-DF2 by 0.30 eV (59%). A second check judged r²SCAN+rVV10's mean errors by pass marks that we fixed beforehand. Its measurements are mostly of small molecules, and its desorptions mostly of weakly bound ones, near 200 K. The 55 free-energy barriers to desorption from metals were 22% off, mostly too high, which passes, but is no better than guessing one value for all (rev-vdW-DF2 was 30% off, mostly too low, and misses). Without Au and Ag r²SCAN+rVV10's error is 32%, which would miss. The 31 on bare oxides and graphite were 18% off, which passes (rev-vdW-DF2 was 29% off, and misses). The 20 prefactors of desorption were 1.5 decades off, mostly too high, which only just passes, but is no better than guessing one value for all. The 16 free-energy barriers to a first reaction on metals were 26% off, mostly too low, which misses (rev-vdW-DF2 was 26% off, mostly too low, and misses). The 14 free-energy barriers to a layer's decomposition on metals were 51% off, mostly too high, which misses, and is no better than guessing one value for all (rev-vdW-DF2 was 50% off, and misses). The worst was four times too high, in a perfect layer that left its fragments no free site, and 3 more layers gave no value. The 10 chances that a precursor reacts at a collision were 4.2 decades off, too high in 8, which misses, and is no better than guessing one value for all (rev-vdW-DF2 was 4.0 decades off, too high in 8, and misses). About half of those references are our estimates from the dose that saturates a face, whereas the calculation is for its best site. The 12 chances that H₂ or CH₄ reacts at a collision with a metal were 1.6 decades off, too high in 12, which passes (rev-vdW-DF2 was 1.0 decades off, too high in 10, and passes). The 43 full layers' densities were 27% off, which misses. On metals the outcome was right for 42 of 43 molecules that react on heating, and 18 of 27 that leave whole, which misses. Another 5 of its slowest cases hadn't ended. No rate was checked for a precursor of Mo, Ru or Hf, on a native oxide, or for any precursor on a layer. These are calculated steps on ideal slabs, and no forecast of whether or where a film grows, even where the methods agree. A rule that we built on such steps called 22 of 50 published cases of selective deposition rightly (44%), where always saying “no selectivity” gets 25."], "members": [{"member": "Hf(NMe₂)₄ [tetrakis(dimethylamido)hafnium]", "note": "O–H* + Hf(NMe₂)₄ → O–Hf(NMe₂)₃* + HNMe₂. A path with no barrier was found. In r²SCAN+rVV10 that rate is 10^4.1 s⁻¹.", "r²SCAN+rVV10": 0.93, "rev-vdW-DF2": 0.93, "optB88-vdW": 0.93, "HSE06-D3(BJ)": 0.93, "ωB97M-V": 0.93}, {"member": "HfCl₄ [hafnium tetrachloride]", "note": "O–H* + HfCl₄ → O–HfCl₃* + HCl. In r²SCAN+rVV10 that rate is 10^4.0 s⁻¹.", "r²SCAN+rVV10": 0.94, "rev-vdW-DF2": 0.98, "optB88-vdW": 0.93, "HSE06-D3(BJ)": 0.93, "ωB97M-V": 0.95}, {"member": "Mo(CO)₆ [hexacarbonylmolybdenum]", "note": "Mo(CO)₆ → Mo(CO)₅* + CO. In r²SCAN+rVV10 that rate is 10^-7.5 s⁻¹.", "r²SCAN+rVV10": 2.13, "rev-vdW-DF2": 2.21, "optB88-vdW": 2.0, "HSE06-D3(BJ)": 2.08, "ωB97M-V": 2.13}, {"member": "MoCl₅ [molybdenum pentachloride]", "note": "O–H* + MoCl₅ → O–MoCl₄* + HCl. In r²SCAN+rVV10 that rate is 10^4.1 s⁻¹.", "r²SCAN+rVV10": 0.92, "rev-vdW-DF2": 0.92, "optB88-vdW": 0.92, "HSE06-D3(BJ)": 0.92}, {"member": "MoF₆ [molybdenum hexafluoride]", "note": "O–H* + MoF₆ → O–MoF₅* + HF. In r²SCAN+rVV10 that rate is 10^3.8 s⁻¹. In r²SCAN+rVV10 the bound molecule closes the slab's gap, so part of an electron has probably moved between them, and the binding may depend more than usual on the cell and the functional.", "r²SCAN+rVV10": 0.96, "rev-vdW-DF2": 1.1, "optB88-vdW": 0.94, "HSE06-D3(BJ)": 1.01}, {"member": "MoOCl₄ [tetrachlorooxomolybdenum]", "note": "O–H* + MoOCl₄ → O–MoOCl₃* + HCl. In r²SCAN+rVV10 that rate is 10^4.0 s⁻¹. In r²SCAN+rVV10 the bound molecule closes the slab's gap, so part of an electron has probably moved between them, and the binding may depend more than usual on the cell and the functional.", "r²SCAN+rVV10": 0.94, "rev-vdW-DF2": 0.93, "optB88-vdW": 0.93, "HSE06-D3(BJ)": 0.95}, {"member": "MoO₂Cl₂ [dichlorodioxomolybdenum]", "note": "O–H* + MoO₂Cl₂ → O–MoO₂Cl* + HCl. In r²SCAN+rVV10 that rate is 10^1.9 s⁻¹. The search for poses also met a reacted state at about -1.8 eV in r²SCAN+rVV10, below the bound molecule and every product on the surface that is given. No path to it is given, so the molecule may be held more firmly than these values and rates suggest.", "r²SCAN+rVV10": 1.15, "rev-vdW-DF2": 1.22, "optB88-vdW": 1.11, "HSE06-D3(BJ)": 1.07}, {"member": "Ru(EtCp)₂ [bis(ethylcyclopentadienyl)ruthenium]", "note": "O–H* + Ru(EtCp)₂ → O–Ru(EtCp)* + EtCpH. Its rate, and any one energy for its whole equation, let the by-product leave as the product takes its settled form, which has more bonds to the face. No barrier to that was searched for, so the rate is an upper limit. In r²SCAN+rVV10 its products lie 0.37 eV above that top, which can matter more to its rate. In r²SCAN+rVV10 that rate is 10^-12.4 s⁻¹.", "r²SCAN+rVV10": 2.64, "rev-vdW-DF2": 2.64, "optB88-vdW": 2.32, "HSE06-D3(BJ)": 2.78}, {"member": "Ru(tmm)(CO)₃ [tricarbonyl(trimethylenemethane)ruthenium]", "note": "O–H* + Ru(tmm)(CO)₃ → O–Ru(CO)₃(tmm·H)*. One of its bonds parts where no saddle was located, so its saddle is that of another stage. Its saddle is very loose, or another motion's. In r²SCAN+rVV10 that rate is 10^-6.1 s⁻¹.", "r²SCAN+rVV10": 1.99, "rev-vdW-DF2": 2.13, "optB88-vdW": 1.88, "HSE06-D3(BJ)": 2.03, "ωB97M-V": 2.15}, {"member": "RuO₄ [ruthenium tetroxide]", "note": "Ge–H* + RuO₄ → Ge–(RuO₄·H)*. In r²SCAN+rVV10 that rate is 10^4.2 s⁻¹. In r²SCAN+rVV10 the bound molecule closes the slab's gap, so part of an electron has probably moved between them, and the binding may depend more than usual on the cell and the functional. The search for poses also met a reacted state at about -5.9 eV in r²SCAN+rVV10, below the bound molecule and every product on the surface that is given. No path to it is given, so the molecule may be held more firmly than these values and rates suggest. D3's coefficients for Ru switch near these structures, by a step of about 0.12 eV for each such atom, so HSE06-D3(BJ)'s values are less sure.", "r²SCAN+rVV10": 0.91, "rev-vdW-DF2": 0.91, "optB88-vdW": 0.91, "HSE06-D3(BJ)": 0.92}], "agreement": {"margin": 0.05, "all methods": {"on_each_member's_sign": {"agree": 10, "disagree": 0}, "on_each_pair's_order": {"agree": 29, "disagree": 0, "too_close_to_tell": 16}}, "rev-vdW-DF2 against r²SCAN+rVV10": {"on_each_member's_sign": {"agree": 10, "disagree": 0}, "on_each_pair's_order": {"agree": 30, "disagree": 0, "too_close_to_tell": 15}, "mean_difference": 0.046, "mean_absolute_difference_as_percent_of_the_mean_size": 3.6, "mean_absolute_difference_in_changes_between_members_as_percent_of_their_mean_size": 9.9}, "optB88-vdW against r²SCAN+rVV10": {"on_each_member's_sign": {"agree": 10, "disagree": 0}, "on_each_pair's_order": {"agree": 30, "disagree": 0, "too_close_to_tell": 15}, "mean_difference": -0.064, "mean_absolute_difference_as_percent_of_the_mean_size": 4.7, "mean_absolute_difference_in_changes_between_members_as_percent_of_their_mean_size": 14.8}, "HSE06-D3(BJ) against r²SCAN+rVV10": {"on_each_member's_sign": {"agree": 10, "disagree": 0}, "on_each_pair's_order": {"agree": 29, "disagree": 0, "too_close_to_tell": 16}, "mean_difference": 0.011, "mean_absolute_difference_as_percent_of_the_mean_size": 2.9, "mean_absolute_difference_in_changes_between_members_as_percent_of_their_mean_size": 9.9}, "ωB97M-V against r²SCAN+rVV10": {"on_each_member's_sign": {"agree": 4, "disagree": 0}, "on_each_pair's_order": {"agree": 4, "disagree": 0, "too_close_to_tell": 2}, "mean_difference": 0.0425, "mean_absolute_difference_as_percent_of_the_mean_size": 2.8, "mean_absolute_difference_in_changes_between_members_as_percent_of_their_mean_size": 10.5}}}, {"quantity": "the fastest reaction's barrier from the bound molecule, in eV", "methods_and_checks": ["Plane-wave PAW DFT on slabs in the DFT code. Learned potentials proposed the structures, r²SCAN+rVV10 converged them, and any other method is a single point on those. Energies have no zero-point terms. The fastest of the searched reactions is taken for each member, by transition-state theory at 250 °C and 10 Pa, so its sort can change along the series. No rate can exceed the gas's collisions with a site. A star marks what is bound to the surface, and an amorphous face is one small patch, whose sites may not be typical. A product can fall back until its by-product leaves, or until a further step uses it up, which is assumed to take a second. An H atom that splits off an arriving molecule on a metal is assumed not to return. This method's transition states missed our check against measurements: r²SCAN+rVV10 put 18 of 19, mostly of small molecules on silicon and metals, lower against the gas than experiments do, and was off by 0.38 eV on average (76% of their mean size, or 3.7 decades in a rate at 250 °C), and rev-vdW-DF2 by 0.30 eV (59%). A second check judged r²SCAN+rVV10's mean errors by pass marks that we fixed beforehand. Its measurements are mostly of small molecules, and its desorptions mostly of weakly bound ones, near 200 K. The 55 free-energy barriers to desorption from metals were 22% off, mostly too high, which passes, but is no better than guessing one value for all (rev-vdW-DF2 was 30% off, mostly too low, and misses). Without Au and Ag r²SCAN+rVV10's error is 32%, which would miss. The 31 on bare oxides and graphite were 18% off, which passes (rev-vdW-DF2 was 29% off, and misses). The 20 prefactors of desorption were 1.5 decades off, mostly too high, which only just passes, but is no better than guessing one value for all. The 16 free-energy barriers to a first reaction on metals were 26% off, mostly too low, which misses (rev-vdW-DF2 was 26% off, mostly too low, and misses). The 14 free-energy barriers to a layer's decomposition on metals were 51% off, mostly too high, which misses, and is no better than guessing one value for all (rev-vdW-DF2 was 50% off, and misses). The worst was four times too high, in a perfect layer that left its fragments no free site, and 3 more layers gave no value. The 10 chances that a precursor reacts at a collision were 4.2 decades off, too high in 8, which misses, and is no better than guessing one value for all (rev-vdW-DF2 was 4.0 decades off, too high in 8, and misses). About half of those references are our estimates from the dose that saturates a face, whereas the calculation is for its best site. The 12 chances that H₂ or CH₄ reacts at a collision with a metal were 1.6 decades off, too high in 12, which passes (rev-vdW-DF2 was 1.0 decades off, too high in 10, and passes). The 43 full layers' densities were 27% off, which misses. On metals the outcome was right for 42 of 43 molecules that react on heating, and 18 of 27 that leave whole, which misses. Another 5 of its slowest cases hadn't ended. No rate was checked for a precursor of Mo, Ru or Hf, on a native oxide, or for any precursor on a layer. These are calculated steps on ideal slabs, and no forecast of whether or where a film grows, even where the methods agree. A rule that we built on such steps called 22 of 50 published cases of selective deposition rightly (44%), where always saying “no selectivity” gets 25."], "members": [{"member": "HfCl₄ [hafnium tetrachloride]", "note": "O–H* + HfCl₄ → O–HfCl₃* + HCl.", "r²SCAN+rVV10": 0.74, "rev-vdW-DF2": 0.66, "optB88-vdW": 0.69, "HSE06-D3(BJ)": 0.78, "ωB97M-V": 0.92}, {"member": "Mo(CO)₆ [hexacarbonylmolybdenum]", "note": "Mo(CO)₆ → Mo(CO)₅* + CO.", "r²SCAN+rVV10": 1.28, "rev-vdW-DF2": 1.23, "optB88-vdW": 1.23, "HSE06-D3(BJ)": 1.31, "ωB97M-V": 1.34}, {"member": "MoCl₅ [molybdenum pentachloride]", "note": "O–H* + MoCl₅ → O–MoCl₄* + HCl.", "r²SCAN+rVV10": 0.67, "rev-vdW-DF2": 0.65, "optB88-vdW": 0.69, "HSE06-D3(BJ)": 0.65}, {"member": "MoF₆ [molybdenum hexafluoride]", "note": "O–H* + MoF₆ → O–MoF₅* + HF. In r²SCAN+rVV10 the bound molecule closes the slab's gap, so part of an electron has probably moved between them, and the binding may depend more than usual on the cell and the functional.", "r²SCAN+rVV10": 0.57, "rev-vdW-DF2": 0.63, "optB88-vdW": 0.63, "HSE06-D3(BJ)": 0.69}, {"member": "MoOCl₄ [tetrachlorooxomolybdenum]", "note": "O–H* + MoOCl₄ → O–MoOCl₃* + HCl. In r²SCAN+rVV10 the bound molecule closes the slab's gap, so part of an electron has probably moved between them, and the binding may depend more than usual on the cell and the functional.", "r²SCAN+rVV10": 0.76, "rev-vdW-DF2": 0.72, "optB88-vdW": 0.73, "HSE06-D3(BJ)": 0.79}, {"member": "MoO₂Cl₂ [dichlorodioxomolybdenum]", "note": "O–H* + MoO₂Cl₂ → O–MoO₂Cl* + HCl. The search for poses also met a reacted state at about -1.8 eV in r²SCAN+rVV10, below the bound molecule and every product on the surface that is given. No path to it is given, so the molecule may be held more firmly than these values and rates suggest.", "r²SCAN+rVV10": 0.67, "rev-vdW-DF2": 0.58, "optB88-vdW": 0.63, "HSE06-D3(BJ)": 0.72}, {"member": "Ru(EtCp)₂ [bis(ethylcyclopentadienyl)ruthenium]", "note": "O–H* + Ru(EtCp)₂ → O–Ru(EtCp)* + EtCpH. Its rate, and any one energy for its whole equation, let the by-product leave as the product takes its settled form, which has more bonds to the face. No barrier to that was searched for, so the rate is an upper limit. In r²SCAN+rVV10 its products lie 0.37 eV above that top, which can matter more to its rate.", "r²SCAN+rVV10": 2.05, "rev-vdW-DF2": 1.95, "optB88-vdW": 1.87, "HSE06-D3(BJ)": 2.27}, {"member": "Ru(tmm)(CO)₃ [tricarbonyl(trimethylenemethane)ruthenium]", "note": "O–H* + Ru(tmm)(CO)₃ → O–Ru(CO)₃(tmm·H)*. One of its bonds parts where no saddle was located, so its saddle is that of another stage. Its saddle is very loose, or another motion's.", "r²SCAN+rVV10": 1.01, "rev-vdW-DF2": 1.0, "optB88-vdW": 0.96, "HSE06-D3(BJ)": 1.1, "ωB97M-V": 1.21}, {"member": "RuO₄ [ruthenium tetroxide]", "note": "Ge–H* + RuO₄ → Ge–(RuO₄·H)*. In r²SCAN+rVV10 the bound molecule closes the slab's gap, so part of an electron has probably moved between them, and the binding may depend more than usual on the cell and the functional. The search for poses also met a reacted state at about -5.9 eV in r²SCAN+rVV10, below the bound molecule and every product on the surface that is given. No path to it is given, so the molecule may be held more firmly than these values and rates suggest. D3's coefficients for Ru switch near these structures, by a step of about 0.12 eV for each such atom, so HSE06-D3(BJ)'s values are less sure.", "r²SCAN+rVV10": 0.17, "rev-vdW-DF2": 0.07, "optB88-vdW": 0.11, "HSE06-D3(BJ)": 0.14}], "agreement": {"margin": 0.03, "all methods": {"on_each_member's_sign": {"agree": 9, "disagree": 0}, "on_each_pair's_order": {"agree": 30, "disagree": 3, "too_close_to_tell": 3}}, "rev-vdW-DF2 against r²SCAN+rVV10": {"on_each_member's_sign": {"agree": 9, "disagree": 0}, "on_each_pair's_order": {"agree": 30, "disagree": 1, "too_close_to_tell": 5}, "mean_difference": -0.0478, "mean_absolute_difference_as_percent_of_the_mean_size": 6.9, "mean_absolute_difference_in_changes_between_members_as_percent_of_their_mean_size": 10.5}, "optB88-vdW against r²SCAN+rVV10": {"on_each_member's_sign": {"agree": 9, "disagree": 0}, "on_each_pair's_order": {"agree": 32, "disagree": 0, "too_close_to_tell": 4}, "mean_difference": -0.0422, "mean_absolute_difference_as_percent_of_the_mean_size": 6.8, "mean_absolute_difference_in_changes_between_members_as_percent_of_their_mean_size": 12.0}, "HSE06-D3(BJ) against r²SCAN+rVV10": {"on_each_member's_sign": {"agree": 9, "disagree": 0}, "on_each_pair's_order": {"agree": 32, "disagree": 1, "too_close_to_tell": 3}, "mean_difference": 0.0589, "mean_absolute_difference_as_percent_of_the_mean_size": 8.0, "mean_absolute_difference_in_changes_between_members_as_percent_of_their_mean_size": 15.0}, "ωB97M-V against r²SCAN+rVV10": {"on_each_member's_sign": {"agree": 3, "disagree": 0}, "on_each_pair's_order": {"agree": 3, "disagree": 0}, "mean_difference": 0.147, "mean_absolute_difference_as_percent_of_the_mean_size": 14.5, "mean_absolute_difference_in_changes_between_members_as_percent_of_their_mean_size": 25.9}}}]}